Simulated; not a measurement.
{"material": "Nb(110) on BeAl₂O₄(100) (olivine structure)", "family": "metal films on oxides and halides", "design": {"metal": "Nb(110)", "substrate": "BeAl2O4(100)"}, "interface": "Nb(110) on BeAl₂O₄(100) (olivine structure)", "metal_structure": "bcc", "model": "A clean film on a clean face, at 0 K. It is strained to a common cell with at least six of its atoms to a layer, and never to a smaller one or a multiple of that, even where the two lattices match, so it usually meets the face at many different sites. The work of adhesion is the work to part them, or twice the metal's surface energy if that is less. The contact angle follows from it by the Young–Dupré equation.", "method": "r²SCAN+rVV10 with PAW at 450 eV, in the DFT code. The learned potential PET-MAD searched for the face's reconstruction and the film's placing, and DFT relaxed the lowest that it found, with the ceramic's lower half held and the film's outer layers rigid. There is no dipole correction. Each material's crystal and surface energy, and an insulator's band edges, were calculated once beforehand, and aren't among this design's timed runs.", "check_against_measurements": {"summary": "The work of adhesion was compared with published wetting, mostly read at second hand (Harding 1970, Ogino 1973, Li 1992, Gladkikh 2015, and others). Nearly all is of liquid drops, whose works were divided by 0.78, the median ratio of the liquids' measured tensions to the calculated surface energies. On 46 pairs, changes were 0.73 J/m² off, against 0.84 for predicting none, but changes of substrate alone were no better than predicting none, and Fe, Co and Ni on silica came out about 1 J/m² too low. So the least change is supported only for a change of metal. A single contact angle, fitted to all pairs, does better, at 0.60. Pairs that reacted in the laboratory were left out, though some are allowed here, such as Ti on MgO. The angle was not scored, and the height and the barrier are unchecked. Three pairs that were found later, on Y₂O₃ and BaTiO₃, were missed by 0.4 to 0.6 J/m², and leave those figures nearly as they are. Only 16 of the listed crystals were compared, so the rest are unchecked, as are films of Sb, Bi and compounds.", "properties": {"work of adhesion": {"bar": "missed, with an error in a change of 0.73 J/m² where at most 0.45 was allowed, and 73% of signs right where 80% were needed", "least_change_taken_as_resolved": "0.8 J/m²"}}, "failed": {"a work of adhesion's change between two substrates": "an error in a change of 0.68 J/m², against a bar of 0.45 and 0.60 for predicting no change"}}, "work_of_adhesion_J_per_m2": 1.99, "work_to_part_J_per_m2": 1.99, "work_to_part_before_sides_relax_J_per_m2": 3.0, "work_to_part_by_PET_MAD_J_per_m2": 1.59, "given_back_as_sides_relax_J_per_m2": {"film": 0.44, "ceramic": 0.57}, "contact_angle_degrees": 101, "metal_surface_energy_J_per_m2": 2.48, "ceramic_surface_energy_mean_of_both_faces_J_per_m2": 2.44, "first_layer_above_highest_ceramic_atom_angstrom": 2.02, "first_layer_to_nearest_ceramic_atom": {"Nb–Al": {"least_angstrom": 2.59, "mean_angstrom": 2.9, "film_atoms": 9, "film_atoms_near_the_least": 5, "near_means_within_angstrom": 0.35}, "Nb–O": {"least_angstrom": 2.27, "mean_angstrom": 2.69, "film_atoms": 9, "film_atoms_near_the_least": 5, "near_means_within_angstrom": 0.35}, "Nb–Be": {"least_angstrom": 2.83, "mean_angstrom": 3.58, "film_atoms": 9, "film_atoms_near_the_least": 1, "near_means_within_angstrom": 0.35}}, "in_the_top_angstrom_of_a_cell_of_the_bare_face": "4 O, 1 Al and 1 Be", "area_angstrom2": 72.4, "film_principal_strains": [0.0547, -0.0071], "angle_as_laid_between_film_shortest_in_plane_bond_and_face_shortest_repeat_degrees": 11.7, "k_mesh": [5, 2, 1], "electron_barrier_with_HSE06_edges_eV": 4.28, "ceramic_HSE06_gap_on_its_mesh_eV": 8.39, "barrier_range_over_the_middle_atoms_eV": 0.46, "barrier_definition": "The bulk's HSE06 conduction edge, lined up on the electrostatic potential at the slab's middle atoms, less the slab's r²SCAN+rVV10 Fermi level. The range is the span of those atoms' line-ups. That span is between single sites of a thin, relaxed slab, and isn't the mean's error. In 173 test designs the innermost atoms alone moved the mean by at most about 0.25 eV.", "bulk_HSE06_and_r2SCAN_edges_seconds_on_16_CPUs": 66, "crystals": ["BeAl₂O₄ is indexed in Pnma, with a = 9.386 Å, b = 5.464 Å, c = 4.415 Å, as DFT relaxed it. It started from the Crystallography Open Database's entry 9005861, which PET-MAD relaxed first."], "structure_relaxed_by_PET_MAD": {"cell_angstrom": [[-5.464, 0.0, 0.0], [0.0, -13.246, 0.0], [0.0, 0.0, 28.106]], "elements": ["Al", "Al", "Al", "O", "O", "O", "O", "O", "O", "Be", "Be", "Be", "O", "O", "O", "O", "O", "O", "Al", "Al", "Al", "Al", "Al", "Al", "O", "O", "O", "O", "O", "O", "Be", "Be", "Be", "O", "O", "O", "O", "O", "O", "Al", "Al", "Al", "Al", "Al", "Al", "O", "O", "O", "O", "O", "O", "Be", "Be", "Be", "O", "O", "O", "O", "O", "O", "Al", "Al", "Al", "Al", "Al", "Al", "O", "O", "O", "O", "O", "O", "Be", "Be", "Be", "O", "O", "O", "O", "O", "O", "Al", "Al", "Al", "Nb", "Nb", "Nb", "Nb", "Nb", "Nb", "Nb", "Nb", "Nb", "Nb", "Nb", "Nb", "Nb", "Nb", "Nb", "Nb", "Nb", "Nb", "Nb", "Nb", "Nb", "Nb", "Nb", "Nb", "Nb", "Nb", "Nb", "Nb", "Nb", "Nb", "Nb", "Nb", "Nb", "Nb", "Nb", "Nb"], "positions_angstrom": [[-4.1, -4.686, 5.519], [-4.1, -0.27, 5.519], [-4.1, -9.101, 5.519], [-0.084, -5.501, 5.5], [-0.084, -1.085, 5.5], [-0.084, -9.916, 5.5], [-2.651, -5.5, 5.5], [-2.651, -1.085, 5.5], [-2.651, -9.916, 5.5], [-1.367, -4.747, 6.069], [-1.367, -0.331, 6.069], [-1.367, -9.162, 6.069], [-1.367, -7.661, 6.333], [-1.367, -3.246, 6.333], [-1.367, -12.077, 6.333], [-4.099, -7.681, 6.449], [-4.099, -3.266, 6.449], [-4.099, -12.097, 6.449], [-0.07, -6.652, 7.04], [-0.07, -2.237, 7.04], [-0.07, -11.068, 7.04], [-2.664, -6.652, 7.04], [-2.664, -2.237, 7.04], [-2.664, -11.068, 7.04], [-1.367, -5.509, 7.7], [-1.367, -1.093, 7.7], [-1.367, -9.924, 7.7], [-4.099, -5.653, 7.851], [-4.099, -1.238, 7.851], [-4.099, -10.069, 7.851], [-4.099, -8.529, 8.078], [-4.099, -4.114, 8.078], [-4.099, -12.945, 8.078], [-5.369, -7.742, 8.639], [-5.369, -3.327, 8.639], [-5.369, -12.158, 8.639], [-2.829, -7.742, 8.64], [-2.829, -3.327, 8.64], [-2.829, -12.158, 8.64], [-1.366, -8.807, 9.202], [-1.366, -4.392, 9.202], [-1.366, -13.223, 9.202], [-4.097, -6.593, 9.636], [-4.104, -2.175, 9.628], [-4.098, -11.005, 9.621], [-0.078, -5.537, 10.212], [-0.092, -1.124, 10.209], [-0.08, -9.95, 10.225], [-2.65, -5.544, 10.211], [-2.659, -1.117, 10.199], [-2.655, -9.951, 10.245], [-1.36, -6.322, 10.815], [-1.38, -1.906, 10.812], [-1.367, -10.742, 10.846], [-1.347, -7.879, 10.978], [-1.378, -3.458, 10.949], [-1.373, -12.295, 10.959], [-4.08, -7.689, 11.214], [-4.103, -3.269, 11.189], [-4.126, -12.089, 11.167], [-5.416, -8.85, 11.782], [-5.428, -4.412, 11.793], [-5.431, -0.034, 11.788], [-2.748, -8.849, 11.838], [-2.781, -4.427, 11.77], [-2.789, -0.013, 11.765], [-1.361, -5.491, 12.318], [-1.389, -1.087, 12.329], [-1.348, -9.947, 12.376], [-4.096, -5.396, 12.576], [-4.091, -1.006, 12.538], [-4.12, -9.793, 12.656], [-4.026, -6.919, 12.737], [-4.135, -2.523, 12.732], [-4.128, -11.337, 12.643], [-5.31, -7.649, 13.464], [-5.457, -3.228, 13.372], [-5.402, -12.138, 13.395], [-2.703, -7.649, 13.378], [-2.829, -3.272, 13.431], [-2.843, -12.061, 13.325], [-1.284, -6.619, 13.622], [-1.424, -2.21, 13.658], [-1.366, -11.128, 13.71], [-6.256, -13.424, 15.743], [-3.824, -11.943, 15.376], [-7.025, -10.225, 16.154], [-5.618, -16.444, 15.716], [-3.226, -14.782, 15.754], [-5.177, -19.299, 15.822], [-8.13, -17.731, 15.505], [-4.707, -22.168, 15.338], [-7.89, -20.79, 15.766], [-7.86, -12.628, 17.927], [-5.441, -11.215, 17.982], [-3.172, -9.659, 18.014], [-7.256, -15.595, 17.937], [-4.828, -14.115, 17.916], [-6.709, -18.526, 17.948], [-4.194, -17.065, 17.942], [-6.11, -21.433, 17.996], [-3.708, -19.993, 17.981], [-6.393, -13.374, 20.276], [-3.965, -11.902, 20.276], [-7.0, -10.43, 20.276], [-5.786, -16.318, 20.276], [-3.358, -14.846, 20.276], [-5.179, -19.261, 20.276], [-8.214, -17.789, 20.276], [-4.572, -22.205, 20.276], [-7.607, -20.733, 20.276], [-7.911, -12.638, 22.606], [-5.482, -11.166, 22.606], [-3.054, -9.694, 22.606], [-7.304, -15.582, 22.606], [-4.875, -14.11, 22.606], [-6.697, -18.525, 22.606], [-4.268, -17.054, 22.606], [-6.09, -21.469, 22.606], [-3.661, -19.997, 22.606]]}, "structure_relaxed_by_DFT": {"cell_angstrom": [[-5.464, 0.0, 0.0], [0.0, -13.246, 0.0], [0.0, 0.0, 28.106]], "elements": ["Al", "Al", "Al", "O", "O", "O", "O", "O", "O", "Be", "Be", "Be", "O", "O", "O", "O", "O", "O", "Al", "Al", "Al", "Al", "Al", "Al", "O", "O", "O", "O", "O", "O", "Be", "Be", "Be", "O", "O", "O", "O", "O", "O", "Al", "Al", "Al", "Al", "Al", "Al", "O", "O", "O", "O", "O", "O", "Be", "Be", "Be", "O", "O", "O", "O", "O", "O", "Al", "Al", "Al", "Al", "Al", "Al", "O", "O", "O", "O", "O", "O", "Be", "Be", "Be", "O", "O", "O", "O", "O", "O", "Al", "Al", "Al", "Nb", "Nb", "Nb", "Nb", "Nb", "Nb", "Nb", "Nb", "Nb", "Nb", "Nb", "Nb", "Nb", "Nb", "Nb", "Nb", "Nb", "Nb", "Nb", "Nb", "Nb", "Nb", "Nb", "Nb", "Nb", "Nb", "Nb", "Nb", "Nb", "Nb", "Nb", "Nb", "Nb", "Nb", "Nb", "Nb"], "positions_angstrom": [[-4.1, -4.686, 5.519], [-4.1, -0.27, 5.519], [-4.1, -9.101, 5.519], [-0.084, -5.501, 5.5], [-0.084, -1.085, 5.5], [-0.084, -9.916, 5.5], [-2.651, -5.5, 5.5], [-2.651, -1.085, 5.5], [-2.651, -9.916, 5.5], [-1.367, -4.747, 6.069], [-1.367, -0.331, 6.069], [-1.367, -9.162, 6.069], [-1.367, -7.661, 6.333], [-1.367, -3.246, 6.333], [-1.367, -12.077, 6.333], [-4.099, -7.681, 6.449], [-4.099, -3.266, 6.449], [-4.099, -12.097, 6.449], [-0.07, -6.652, 7.04], [-0.07, -2.237, 7.04], [-0.07, -11.068, 7.04], [-2.664, -6.652, 7.04], [-2.664, -2.237, 7.04], [-2.664, -11.068, 7.04], [-1.367, -5.509, 7.7], [-1.367, -1.093, 7.7], [-1.367, -9.924, 7.7], [-4.099, -5.653, 7.851], [-4.099, -1.238, 7.851], [-4.099, -10.069, 7.851], [-4.099, -8.529, 8.078], [-4.099, -4.114, 8.078], [-4.099, -12.945, 8.078], [-5.369, -7.742, 8.639], [-5.369, -3.327, 8.639], [-5.369, -12.158, 8.639], [-2.829, -7.742, 8.64], [-2.829, -3.327, 8.64], [-2.829, -12.158, 8.64], [-1.366, -8.807, 9.202], [-1.366, -4.392, 9.202], [-1.366, -13.223, 9.202], [-4.094, -6.595, 9.642], [-4.104, -2.181, 9.637], [-4.096, -11.003, 9.622], [-0.077, -5.536, 10.209], [-0.09, -1.128, 10.202], [-0.076, -9.952, 10.206], [-2.647, -5.541, 10.208], [-2.656, -1.122, 10.191], [-2.647, -9.952, 10.222], [-1.357, -6.324, 10.816], [-1.378, -1.911, 10.81], [-1.362, -10.742, 10.831], [-1.345, -7.88, 10.959], [-1.378, -3.463, 10.948], [-1.372, -12.296, 10.944], [-4.065, -7.691, 11.187], [-4.105, -3.278, 11.187], [-4.124, -12.103, 11.148], [-5.406, -8.85, 11.768], [-5.434, -4.417, 11.8], [-5.431, -0.036, 11.782], [-2.74, -8.85, 11.821], [-2.781, -4.437, 11.778], [-2.788, -0.017, 11.756], [-1.359, -5.508, 12.327], [-1.39, -1.089, 12.317], [-1.343, -9.952, 12.349], [-4.105, -5.409, 12.573], [-4.09, -1.012, 12.528], [-4.1, -9.815, 12.591], [-4.029, -6.934, 12.721], [-4.137, -2.53, 12.726], [-4.124, -11.345, 12.619], [-5.331, -7.712, 13.367], [-5.47, -3.212, 13.359], [-5.402, -12.134, 13.365], [-2.705, -7.649, 13.363], [-2.812, -3.295, 13.399], [-2.838, -12.068, 13.298], [-1.26, -6.65, 13.628], [-1.439, -2.199, 13.649], [-1.366, -11.131, 13.669], [-6.27, -13.38, 15.727], [-3.797, -12.005, 15.353], [-7.108, -10.267, 16.099], [-5.629, -16.372, 15.725], [-3.265, -14.767, 15.776], [-5.193, -19.17, 15.893], [-8.141, -17.732, 15.478], [-4.821, -22.048, 15.344], [-7.925, -20.736, 15.767], [-7.86, -12.614, 17.885], [-5.449, -11.152, 17.933], [-3.166, -9.588, 17.996], [-7.249, -15.565, 17.892], [-4.845, -14.076, 17.89], [-6.74, -18.478, 17.902], [-4.197, -17.02, 17.901], [-6.115, -21.394, 17.927], [-3.705, -19.939, 17.965], [-6.396, -13.335, 20.188], [-3.967, -11.864, 20.188], [-7.003, -10.392, 20.188], [-5.789, -16.279, 20.188], [-3.36, -14.807, 20.188], [-5.182, -19.223, 20.188], [-8.217, -17.751, 20.188], [-4.574, -22.166, 20.188], [-7.61, -20.694, 20.188], [-7.914, -12.599, 22.519], [-5.485, -11.128, 22.519], [-3.057, -9.656, 22.519], [-7.306, -15.543, 22.519], [-4.878, -14.071, 22.519], [-6.699, -18.487, 22.519], [-4.271, -17.015, 22.519], [-6.092, -21.43, 22.519], [-3.664, -19.959, 22.519]]}, "notes_on_the_results": {"warnings": ["The ceramic's top, from which the height is taken, is at its highest Al, and 0.33 Å above the bare face's. Of the atoms in its outer 1 Å, 3 of 3 Al have risen by 0.31 to 0.35 Å and 1 of 3 Be has sunk by 0.16 Å. The rest have kept their heights within 0.1 Å."]}, "run_times": ["search of a film's placings with PET-MAD (120 atoms): 73 s on 16 vCPUs (Intel Xeon).", "r²SCAN+rVV10 relaxation of a slab, 5 runs (36 to 120 atoms): 52 to 480 s each on 16 vCPUs (AMD EPYC).", "r²SCAN+rVV10 levels of a slab (120 atoms): 61 s on 16 vCPUs (AMD EPYC)."]}